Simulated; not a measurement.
{"material": "amorphous InGaZnO₄", "defect": "interstitial Na", "method": "These results are calculated by density functional theory, in the hybrid HSE06 unless a key names another functional. The film is modelled by 6 periodic cells, with no surface, which were chosen from 8 for a low energy and a wide gap. First the learned potential PET-MAD-S 1.6 quenched them from the melt at about 60 K/ps, with springs to keep hot anions from pairing. r²SCAN then aged each by keeping whichever of over 100 local disturbances lowered it, and r²SCAN+rVV10 relaxed it to zero stress. Plain r²SCAN then relaxed its atoms once more. Each site is a random hollow of a cell. The film only relaxes about the defect, and isn't melted or annealed with it, so an impurity that was there during growth may be bonded otherwise. The search can move the defect by a bond or more, and to another place at each charge. Our plane-wave PAW DFT code relaxed each charge at fixed volume and spin, first in r²SCAN (500 eV) from distorted starts and from the neighbouring charges' structures, and then in HSE06 (450 eV) from the best of those, at the k-point (¼, ¼, ¼), with Γ too for the band edges. Spin–orbit coupling and zero-point motion are left out. Charged cells have Kumagai and Oba's correction, and vertical levels that of Gake et al., both in our own code, with the film's dielectric constants from perturbation theory in r²SCAN, at Γ in one to three of its cells.", "known_error": "In our tests, mostly on vacancies, H and main-group guests in oxides and nitrides, a site's thermodynamic level in HSE06 moved by 0.05 eV in VASP at the same structures (root mean square), by 0.2 in a cell four times as large, and by 0.2 with 60% more starts, which moved a mean of six sites by 0.1. Most hardly moved, and a few by 1 eV or more. Those starts moved HSE06's vertical levels by 0.4 eV, and formation energies in both HSE06 and r²SCAN by 0.2, apart from two sites in Si₃N₄. Where we compared them, HSE06's gaps of such cells lay from about 1.5 eV under measured ones (SiO₂ and AlN) to about 1 over (Nb₂O₅), so whether a level near an edge is in a real film's gap isn't settled.", "check_against_measurements": "In HSE06, eleven vertical levels in amorphous oxides were 0.9 eV from measured absorption, photoemission and detrapping energies (root mean square), which misses our bar of 0.6, though an absorption also has the attraction that these leave out. The error in a change was 1.2 eV, against 2.1 for predicting none. HSE06's thermodynamic levels in two silicate glasses failed against redox potentials in melts: under 80% of pairs were in order, and changes were worse than predicting none. A melt compensates each charge and these cells don't, and the errors follow the defect's charge, by about 1 eV for each unit.", "definitions": "A level is the Fermi level at which two relaxed charges are equal in energy, whatever barrier lies between them. A vertical level keeps the atoms of its first charge, and has no attraction between electron and hole. Each method's edges are its own highest filled and lowest empty levels of the same cell with nothing added. They can be tail states, and they and the film's own traps can lie on the miscoordinated atoms that a fast quench leaves. U is the level at which a charge gains an electron less that at which it loses one. It is given only at sites where every carrier is on or beside the defect, and the spin on the Na changes in both steps with no bond between anions made or broken, so its mean needn't be the difference of the mean levels. A carrier counts as spread if under about half of it lies in a sphere of 15 atoms' volume. So small a cell can't hold a shallow, hydrogen-like state. A state with no unpaired electron is spin-restricted. Each method has its own state of each charge, which is the lowest that it found, except that one with a spread carrier has to be 0.7 eV lower to count, and one with a carrier trapped elsewhere 0.5 eV. Charges that weren't tried can be lower, as the film itself can trap further carriers. A bond is any contact within 0.45 Å of the covalent radii's sum that no third atom bridges at over 80°. Formation energies have the Fermi level at the method's own valence edge, and exchange atoms with bcc Na. They leave out what the glass itself gained, where undoing the defect shows a gain. If the Na held all the change, its formal valence would be the charge. An atom's spin or share is that in its Voronoi cell.", "charges_tried": ["+1", "0"], "site": "6 of 6", "place_angstrom": [8.53, 5.81, 1.92], "the_host_cells_atoms_by_number_of_bonds_in_r2scan": {"Ga": {"4": 10, "5": 4, "6": 1}, "In": {"5": 8, "6": 7}, "O": {"3": 29, "4": 31}, "Zn": {"3": 1, "4": 10, "5": 4}}, "structure_before_relaxing_made_from_the_r2scan_host": {"lattice_angstrom": [[10.852, 0.009, 0.116], [0.005, 11.096, 0.023], [0.115, 0.02, 10.898]], "positions_angstrom": {"Ga1": [1.98, 8.16, 0.97], "Ga2": [5.51, 4.21, 3.62], "Ga3": [10.78, 1.68, 2.45], "Ga4": [3.16, 4.22, 8.77], "Ga5": [2.85, 0.72, 4.8], "Ga6": [7.01, 8.14, 6.9], "Ga7": [9.15, 3.21, 10.74], "Ga8": [-0.01, 5.17, 2.72], "Ga9": [3.76, 7.09, 9.47], "Ga10": [5.55, 5.18, 7.57], "Ga11": [4.86, 7.73, 2.02], "Ga12": [4.9, 6.99, 5.09], "Ga13": [1.64, 10.48, 9.37], "Ga14": [3.97, 1.52, 7.95], "Ga15": [0.06, 2.41, 5.04], "In16": [0.74, 5.44, 10.12], "In17": [9.33, 0.13, 10.84], "In18": [3.83, 9.48, 6.91], "In19": [6.89, 8.58, 10.39], "In20": [1.81, 6.89, 6.87], "In21": [9.7, 8.4, 8.48], "In22": [9.42, 7.43, 0.89], "In23": [0.25, 2.29, 8.01], "In24": [10.63, 9.72, 3.07], "In25": [7.03, 9.74, 2.78], "In26": [8.84, 0.07, 5.67], "In27": [7.78, 1.88, 2.81], "In28": [2.65, 11.22, 1.82], "In29": [6.36, 1.34, 10.68], "In30": [6.59, 5.05, 0.94], "O31": [7.24, 0.03, 4.24], "O32": [2.4, 2.44, 8.46], "O33": [6.36, 2.83, 1.26], "O34": [9.89, 6.07, 4.13], "O35": [5.69, 9.21, 1.35], "O36": [6.45, 10.56, 9.72], "O37": [4.61, 5.48, 9.2], "O38": [4.25, 0.77, 0.54], "O39": [7.52, 0.29, 1.38], "O40": [4.84, 8.38, 10.06], "O41": [3.23, 7.75, 5.34], "O42": [2.32, 6.85, 10.66], "O43": [8.4, 1.73, 9.76], "O44": [2.53, 4.11, 10.57], "O45": [-0.14, 0.96, 6.41], "O46": [4.26, 1.05, 6.19], "O47": [8.71, 8.5, 2.8], "O48": [10.74, 3.49, 9.83], "O49": [7.59, 7.55, 8.59], "O50": [2.96, 8.03, 8.11], "O51": [9.97, 6.67, 9.68], "O52": [7.92, 4.44, 10.33], "O53": [2.38, 10.36, 5.8], "O54": [7.41, 1.24, 6.77], "O55": [4.79, 6.08, 1.21], "O56": [9.07, 9.21, 10.45], "O57": [1.63, 5.49, 5.31], "O58": [1.62, 2.02, 1.53], "O59": [10.26, 9.62, 5.09], "O60": [10.41, 0.04, 1.59], "O61": [4.02, 0.57, 3.37], "O62": [1.85, 5.41, 2.53], "O63": [0.33, 8.14, 1.71], "O64": [2.05, 2.44, 4.96], "O65": [2.31, 9.88, 11.06], "O66": [9.35, 2.55, 1.52], "O67": [4.03, 3.65, 2.54], "O68": [5.84, 9.59, 6.77], "O69": [3.09, 8.12, 2.42], "O70": [3.36, 10.88, 8.65], "O71": [6.24, 2.58, 4.07], "O72": [5.53, 6.85, 6.8], "O73": [7.85, 7.39, 5.49], "O74": [10.42, 3.55, 6.54], "O75": [10.58, 7.14, 6.85], "O76": [5.79, 7.75, 3.66], "O77": [4.19, 3.95, 7.16], "O78": [1.3, 11.23, 3.43], "O79": [8.48, 9.68, 7.24], "O80": [10.24, 5.44, 1.14], "O81": [9.61, 1.44, 4.08], "O82": [7.25, 4.56, 7.67], "O83": [7.41, 6.98, 0.69], "O84": [0.5, 0.83, 9.68], "O85": [4.46, 5.23, 4.71], "O86": [0.61, 9.52, 8.22], "O87": [7.01, 5.08, 3.0], "O88": [1.76, 5.32, 8.25], "O89": [5.48, 2.07, 8.86], "O90": [0.21, 3.41, 3.37], "Zn91": [6.93, 10.81, 7.91], "Zn92": [4.45, 10.25, 10.31], "Zn93": [3.23, 5.01, 1.14], "Zn94": [7.74, 6.73, 3.68], "Zn95": [10.51, 5.32, 5.87], "Zn96": [1.59, 2.38, 10.54], "Zn97": [7.19, 2.69, 8.01], "Zn98": [9.67, 7.8, 5.23], "Zn99": [2.2, 3.36, 3.05], "Zn100": [2.99, 4.13, 5.66], "Zn101": [5.96, 1.13, 5.34], "Zn102": [0.63, 10.22, 6.4], "Zn103": [4.82, 1.91, 2.2], "Zn104": [8.26, 5.74, 8.96], "Zn105": [2.43, 6.71, 3.83], "Na106": [8.53, 5.81, 1.92]}}, "gap_in_hse06_ev": 2.77, "gap_in_r2scan_ev": 1.54, "levels": [{"charges": "+1/0", "above_valence_edge_in_hse06_ev": null, "below_conduction_edge_in_hse06_ev": null, "notes_on_hse06": ["Here there is no value, as a carrier is spread over the cell at charge 0."]}], "states_in_hse06": [{"charge": "+1", "unpaired_electrons": 0, "lowest_of_the_charges_tried_at_fermi_levels": "throughout the gap", "formation_energy_in_r2scan_ev": -3.95, "correction_included_in_hse06_ev": 0.25, "bonds_of_the_added_Na": "O at 2.36, O at 2.58, O at 2.59, O at 2.62, O at 2.67, Zn at 2.89 Å", "unpaired_electrons_tried_in_either_method": [0], "starts": {"HSE06": 1, "r²SCAN": 6}, "largest_force_ev_per_angstrom": 0.023, "relaxed_positions_of_atoms_that_moved_over_0.15_angstrom": {"O71": [6.5, 2.79, 4.25], "O73": [7.85, 7.18, 5.52], "Zn94": [7.61, 6.94, 3.57], "Zn95": [10.73, 5.31, 5.92], "Zn103": [4.73, 1.94, 2.08], "Na106": [7.99, 4.57, 5.38]}}, {"charge": "0", "unpaired_electrons": 1, "carriers": "some spread over the cell", "bonds_of_the_added_Na": "O at 2.36, O at 2.55, O at 2.59, O at 2.63, O at 2.67, Zn at 2.88 Å", "atoms_with_most_spin": [{"atom": "In23", "spin": 0.03, "from_the_added_atom_angstrom": 4.7, "bonds": "O at 2.11, O at 2.12, O at 2.17, O at 2.21, O at 2.24 Å"}], "unpaired_electrons_tried_in_either_method": [1], "starts": {"HSE06": 2, "r²SCAN": 13}, "largest_force_ev_per_angstrom": 0.011, "relaxed_positions_of_atoms_that_moved_over_0.15_angstrom": {"O71": [6.5, 2.8, 4.26], "O73": [7.85, 7.18, 5.52], "Zn94": [7.61, 6.94, 3.57], "Zn95": [10.72, 5.31, 5.92], "Na106": [7.99, 4.55, 5.37]}}]}